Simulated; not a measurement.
{"formula": "Na2Cr2NpS6", "space_group": "C2/m", "property": "a calculation that gave no result", "of": {"calculation": "an absorption spectrum", "settings": {"gap": "HSE06", "wavelength": 589, "thickness": 500}}, "method": {"name": "an absorption spectrum, for the crystal as relaxed in r²SCAN", "program": "dft"}, "notes": ["The remaining notes are on the crystal's structure and ground state.", "A partly filled 5f shell has several states in r²SCAN, and a calculation can end in one that is up to 0.1 eV per atom above the lowest, with another gap and another ranking of the magnetic orders.", "The ground state's moments on neptunium are the spins alone, without the orbital moments that spin–orbit coupling brings. The real moments on neptunium, and their order, may be quite different, or they may vanish.", "With moments on an open 5f shell, the gap in r²SCAN was typically one to two thirds of HSE06's in our tests, both without spin–orbit coupling, which may narrow them.", "r²SCAN can choose the wrong magnetic order, or give one to a crystal that really has none."], "structure": {"cell": {"a": 6.256, "b": 11.022, "c": 7.034, "beta": 107.03}, "sites": [["Na", "4g", 0, 0.1624, 0], ["Cr", "4h", 0, 0.3333, 0.5], ["Np", "2c", 0, 0, 0.5], ["S", "4i", 0.2927, 0, 0.2907], ["S", "8j", 0.2452, 0.182, 0.7056]], "relaxed_in": "r²SCAN", "starting_structure": "a calculated one from the Alexandria database"}, "ground_state": {"method": "r²SCAN", "program": "dft", "energy_above_hull_meV_per_atom": 12, "magnetic_order": "antiferromagnetic"}, "notes_on_the_results": {"notes": ["The electrons settled in another state when the spectrum was calculated."]}, "run_times": {"this_calculation": ["r²SCAN single point with independent-particle optics (22 atoms, 90 k-points, 132 empty bands, k·p interpolation between the k-points, spin-polarised): 32 min on 16 vCPUs (AMD EPYC)."]}}